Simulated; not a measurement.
{"formula": "Ba3La3YSe8", "space_group": "R-3m", "property": "optical response and colour of a metal", "method": {"name": "r²SCAN+rVV10", "program": "dft", "known_error": "In our tests on 21 metals, its reflectance near 633 nm missed the measured one by 4 percentage points in the median, but by 19 to 28 in copper, TiN and AuAl₂, and in an earlier test by 38 in VN."}, "notes": ["The spectrum is that of independent particles, without local fields or spin–orbit coupling. The free electrons' damping isn't calculated, but taken as 0.1 eV. The transitions between bands are smeared by 0.1 eV, and their lifetimes, which would smooth peaks and dips, are left out.", "A reflectance is a flat surface's at normal incidence, and the colour is that of its mirror reflection in daylight. They and ε are means over polarisations. The film is free-standing and has that mean ε, and the sunlight is AM1.5G. The sphere is far smaller than the wavelength, and a value for a range is a mean over photon energy.", "r²SCAN+rVV10 misplaces the f levels of La, so the transitions from or to them are unreliable.", "The lowest plasmon is taken as the first energy at which ε₁ rises through zero with an ε₂ under 2, or under 5 if that zero is sharp. The strongest peak of energy loss can lie far higher."], "values": {"unscreened_plasma_energy_of_free_electrons_eV": 2.74, "polarisation_of_plasmon_and_onset": "none, as they are those of the mean ε", "lowest_plasmon_eV": 1.22, "interband_onset_eV": null, "width_of_clear_window_above_plasmon_eV": 0.43, "reflectance_percent": {"450 nm": 17, "550 nm": 12, "633 nm": 10, "650 nm": 10}, "permittivity_at_633_nm": {"ε1": 3.3, "ε2": 1.1}, "interband_ε2": {"0.5 eV": 1.4, "0.75 eV": 3.9, "1 eV": 1.1, "1.25 eV": 0.64, "1.5 eV": 0.58, "2 eV": 0.85, "3 eV": 0.38, "5 eV": 6.1}, "colour_CIELAB": {"L*": 41, "a*": 1, "b*": -12, "C*": 12}, "sunlight_absorbed_by_an_opaque_piece_percent": 76, "daylight_through_a_10_nm_film_percent": 91, "width_of_hyperbolic_range_eV": 0.0, "absorption_of_a_small_sphere_in_water_um2_per_um3": {"400 to 700 nm": 2.4, "700 to 1350 nm": 15}, "mean_interband_ε2_from_800_to_2500_nm": 1.5}, "structure": {"cell": {"a": 8.695, "c": 22.524}, "sites": [["Ba", "9d", 0.5, 0, 0.5], ["La", "9e", 0.5, 0, 0], ["Y", "3a", 0, 0, 0], ["Se", "6c", 0, 0, 0.257], ["Se", "18h", 0.1604, 0.8396, 0.0724]], "relaxed_in": "r²SCAN+rVV10", "starting_structure": "a calculated one from the Alexandria database"}, "ground_state": {"method": "r²SCAN+rVV10", "program": "dft", "energy_above_hull_meV_per_atom": 48, "magnetic_order": "none"}, "notes_on_the_results": {"notes": ["The free electrons' plasma energy is 2.74 eV (2.7 across c and 2.8 along c). With the transitions between bands, the lowest plasmon lies at 1.22 eV, where the mean ε₁ rises through zero and ε₂, with the free electrons' part, is 1.1. By axis, the lowest plasmons are: 1.22 eV across c and 1.24 eV along c.", "Up to 8 eV, the mean ε₂ of the transitions between bands has local peaks of 4.0 at 0.7 eV, 1.3 at 1.8 eV and 8.9 at 6.4 eV. It is already over 1 at 0.3 eV, the lowest energy that is looked at, so no onset is given. But it falls under 1 higher up. Counting only energies below 5 eV, it stays there longest from 1.95 eV, and that stretch ends at 3.24 eV. It stays under 1 from the plasmon up to 1.65 eV, which is a clear window of 0.43 eV.", "Between 0.5 and 5 eV, a small sphere of it in water absorbs with its most prominent peak at 1.00 eV, where its cross-section for each volume is 58 μm² per μm³ and ε is −3.2 + 1.5i. The sphere's plasmon needs ε₁ near −3.5 and a small ε₂.", "From 6.60 eV to 7.10 eV, ε₁ is negative for one polarisation and positive for another. But to count as hyperbolic it has to be larger in size than ε₂ in both, and no such range is 0.05 eV wide. Within that stretch it comes nearest at 6.71 eV, where ε is −0.60 + 7.9i across c and 0.66 + 8.1i along c.", "The remaining notes are on the crystal's structure and ground state.", "The ground state's Fermi level lies about 0.8 eV above a gap of about 1.9 eV, with 2 electrons between them for every 15 atoms."]}, "run_times": {"this_property": ["r²SCAN+rVV10 single point with independent-particle optics (15 atoms, 5×5×5 k-mesh, 290 bands, k·p interpolation between the k-points): 60 s on 16 vCPUs (AMD EPYC)."]}}